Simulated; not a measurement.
{"formula": "La2NiRh2", "space_group": "Cmce", "property": "optical response and colour of a metal", "method": {"name": "r²SCAN", "program": "dft", "known_error": "In our tests on 21 metals, its reflectance near 633 nm missed the measured one by 4 percentage points in the median, but by 19 to 28 in copper, TiN and AuAl₂, and in an earlier test by 38 in VN."}, "notes": ["The spectrum is that of independent particles, without local fields or spin–orbit coupling. The free electrons' damping isn't calculated, but taken as 0.1 eV. The transitions between bands are smeared by 0.1 eV, and their lifetimes, which would smooth peaks and dips, are left out.", "A reflectance is a flat surface's at normal incidence, and the colour is that of its mirror reflection in daylight. They and ε are means over polarisations. The film is free-standing and has that mean ε, and the sunlight is AM1.5G. The sphere is far smaller than the wavelength, and a value for a range is a mean over photon energy. The dip is the lowest clear local minimum from 390 to 750 nm, and its place is only rough.", "r²SCAN misplaces the f levels of La, so the transitions from or to them are unreliable.", "The lowest plasmon is taken as the first energy at which ε₁ rises through zero with an ε₂ under 2, or under 5 if that zero is sharp. The strongest peak of energy loss can lie far higher. Over 8 eV ε₁ often grazes zero, so the plasmon can be many eV wide, and another zero could have counted. Its energy hasn't been tested against measurement."], "structure": {"cell": {"a": 5.764, "b": 9.436, "c": 7.588}, "sites": [["La", "8f", 0, 0.159, 0.4], ["Ni", "4a", 0, 0, 0], ["Rh", "8e", 0.25, 0.4023, 0.25]], "relaxed_in": "r²SCAN", "starting_structure": "a calculated one, made by putting other elements into a structure from the Materials Project or the Crystallography Open Database and relaxing it with the learned potential PET-OMat"}, "values": {"unscreened_plasma_energy_of_free_electrons_eV": 2.45, "least_unscreened_plasma_energy_over_polarisations_eV": 2.37, "polarisation_of_plasmon_and_onset": "none, as they are those of the mean ε", "lowest_plasmon_eV": 10.33, "interband_onset_eV": null, "reflectance_percent": {"450 nm": 53, "550 nm": 52, "633 nm": 55, "650 nm": 55}, "permittivity_at_633_nm": {"ε1": 4.0, "ε2": 25}, "dip_in_reflectance": {"wavelength_nm": 400, "reflectance_percent": 51}, "interband_ε2": {"0.5 eV": 56, "0.75 eV": 47, "1 eV": 35, "1.25 eV": 31, "1.5 eV": 28, "2 eV": 24, "3 eV": 18, "5 eV": 8.3}, "colour_CIELAB": {"L*": 78, "a*": 2, "b*": 0, "C*": 2}, "sunlight_absorbed_by_an_opaque_piece_percent": 44, "daylight_through_a_10_nm_film_percent": 20, "width_of_hyperbolic_range_eV": 0.0, "absorption_of_a_small_sphere_in_water_um2_per_um3": {"400 to 700 nm": 12, "700 to 1350 nm": 4.2}, "mean_interband_ε2_from_800_to_2500_nm": 38}, "ground_state": {"method": "r²SCAN", "program": "dft", "energy_above_hull_meV_per_atom": 53, "magnetic_order": "none"}, "notes_on_the_results": {"notes": ["The free electrons' plasma energy is 2.45 eV (2.4 along a, 2.4 along b and 2.5 along c). The mean ε₁ first rises through zero at 0.31 eV, but with an ε₂ of 77 that is too damped to count as a plasmon. The lowest zero that is sharp, or has little loss, is the plasmon at 10.33 eV.", "The mean ε₂ of the transitions between bands is already over 1 at 0.3 eV, the lowest energy that is looked at, so no onset is given. A clear window, in which it stays under 1 just above the plasmon, is looked for only where the plasmon lies under 5 eV.", "At 633 nm, by axis, ε is 3.7 + 24i along a, 9.5 + 26i along b and −1.3 + 24i along c. Depending on the polarisation, it reflects 54% along a, 54% along b and 58% along c, a contrast of 4 points.", "The absorption of a small sphere of it in water has no strong, clear peak between 0.5 and 5 eV, but rises to 64 μm² per μm³ by 5 eV. The sphere's plasmon needs ε₁ near −3.5 and a small ε₂.", "From 2.45 eV to 3.32 eV, ε₁ is negative for one polarisation and positive for another, and that is the widest of several such stretches. But to count as hyperbolic it has to be larger in size than ε₂ in both, and no such range is 0.05 eV wide. Within that stretch it comes nearest at 2.64 eV, where ε is −2.3 + 19i along a, 3.7 + 23i along b and −0.03 + 19i along c."]}, "run_times": {"this_property": ["r²SCAN single point with independent-particle optics (10 atoms, 320 k-points, 80-point k-mesh for the optics, 214 bands, k·p interpolation between the k-points): 3.0 min on 4 vCPUs (AMD EPYC)."]}}